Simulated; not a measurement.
{"formula": "C2H5Cd2N5O8S2", "space_group": "P-1", "property": "effective masses", "method": {"name": "r²SCAN+rVV10 without spin–orbit coupling or phonons, as the bare bands' conductivity masses, averaged over each edge's carriers at 300 K", "program": "The DFT code and BoltzTraP2 26.3.1", "known_error": "We have no test on bands as narrow as its holes', whose masses depend strongly on the functional, and whose real carriers often hop as small polarons, while in our tests the electrons' masses of 12 semiconductors were 8% off HSE06's."}, "notes": ["A carrier's mass is the harmonic mean over directions.", "The distance to the next band is the least at one k-point, among the states within 0.1 eV of the edge.", "Values are capped at 50 mₑ. A heavier mass is only rough, and the interpolation's noise can make it far too light.", "Coordinates of k are in the reciprocal axes of the conventional cell.", "The remaining notes are on the crystal's structure and ground state.", "The gap in r²SCAN+rVV10 is typically 20 to 30% too narrow, by our tests."], "values": {"electron_mass_mₑ": 0.67, "electron_masses_by_direction_mₑ": {"at 27° from the normal to the bc plane": 0.6, "at 13° from [11−1]": 0.64, "at 12° from c": 0.8}, "electron_density_of_states_mass_mₑ": 0.66, "effective_density_of_conduction_states_at_300_K_per_cm3": 1.3e+19, "conduction_bottom_at": "Γ", "distance_to_the_next_conduction_band_eV": 1.39, "hole_mass_mₑ": 4.2, "hole_masses_by_direction_mₑ": {"at 10° from b": 1.8, "at 15° from the normal to the bc plane": 5.8, "normal to the ab plane": "over 50"}, "hole_density_of_states_mass_mₑ": 5.6, "effective_density_of_valence_states_at_300_K_per_cm3": 3.3e+20, "valence_top_at": "zone-boundary point k = (0.5, 0, 0.5)", "distance_to_the_next_valence_band_eV": 0.22}, "structure": {"cell": {"a": 6.623, "b": 9.181, "c": 9.653, "alpha": 65.75, "beta": 72.8, "gamma": 70.84}, "sites": [["Cd", "2i", 0.1301, 0.2143, 0.3972], ["Cd", "2i", 0.3258, 0.3976, 0.6612], ["C", "2i", 0.2448, 0.0946, 0.9769], ["C", "2i", 0.2434, 0.3044, 0.0245], ["O", "2i", 0.0153, 0.7595, 0.3551], ["O", "2i", 0.046, 0.5006, 0.3319], ["O", "2i", 0.1957, 0.963, 0.5727], ["O", "2i", 0.2386, 0.6772, 0.6358], ["O", "2i", 0.2694, 0.6828, 0.1431], ["O", "2i", 0.3426, 0.5372, 0.4009], ["O", "2i", 0.4863, 0.8226, 0.4169], ["O", "2i", 0.4909, 0.2312, 0.3188], ["N", "2i", 0.1864, 0.0629, 0.1297], ["N", "2i", 0.1834, 0.1978, 0.1618], ["N", "2i", 0.26, 0.9936, 0.9049], ["N", "2i", 0.258, 0.4568, 0.9972], ["N", "2i", 0.2825, 0.2462, 0.9075], ["H", "2i", 0.1155, 0.9719, 0.2114], ["H", "2i", 0.263, 0.8741, 0.9707], ["H", "2i", 0.2389, 0.4933, 0.0866], ["H", "2i", 0.3338, 0.0206, 0.7924], ["H", "2i", 0.3594, 0.5086, 0.9011], ["S", "2i", 0.1687, 0.6239, 0.3055], ["S", "2i", 0.3619, 0.8079, 0.5757]], "relaxed_in": "r²SCAN+rVV10", "starting_structure": "a measured one from the Crystallography Open Database"}, "ground_state": {"method": "r²SCAN+rVV10", "program": "dft", "energy_above_hull_meV_per_atom": 81, "magnetic_order": "none"}, "notes_on_the_results": {"notes": ["Holes, whose edge lies at the zone-boundary point k = (0.5, 0, 0.5): 1.82 mₑ at 10° from b, 5.77 at 15° from the normal to the bc plane and 1600 normal to the ab plane, with a harmonic mean of 4.15. Their density-of-states mass, with all bands and valleys, is 5.61 mₑ. At the edge's own wavevector, the next band lies 0.44 eV lower. Among the states within 0.1 eV of the edge, that vertical distance falls to about 0.22 eV."]}, "run_times": {"this_property": ["r²SCAN+rVV10 single point with band energies, 5 runs (48 atoms, 24 k-points): from 27 s (bands at 62 k-points) to 81 s (bands at 320 k-points) on 16 vCPUs (AMD EPYC), summing to 4.3 min.", "BoltzTraP2, band interpolation and Boltzmann transport (48 atoms, 3 bands, 590 irreducible k-points): 4 s on 4 vCPUs (Intel Xeon).", "Together these used 70 vCPU-minutes."]}}